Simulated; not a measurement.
{"formula": "Ti4Pt5Zn", "space_group": "P4/mmm", "property": "relaxed structure and formation energy", "method": {"name": "r²SCAN", "program": "our DFT code", "known_error": "On alloys and other crystals with few anions or none in our tests, it missed measured formation enthalpies by 0.05 eV per atom and volumes by 1.5% on average. Its competing phases and elements may have used any of our builds. Put on one zero, their energies agreed within 0.13 meV per atom in nine of ten, but about one magnetic run in fifty ended in another state."}, "notes": ["A learned potential took the relaxation's first steps, and DFT finished it. No distortion of lower symmetry was looked for, except any that an order of spins or orbitals brings, so the crystal may be unstable against one.", "The values with spin–orbit coupling rest on a further run, with no atom moved and the spins started along c. All the others leave it out. In our tests on six compounds, our DFT code and VASP differed by 0.01 eV per atom on average in the coupling's effect on the formation energy.", "The hull is built from a list of measured and predicted phases of these elements, in the same method. Most of those were relaxed by a learned potential and then loosely by DFT, which in a few left the potential's cell as it was.", "In our tests the cohesive energies of 22 transition metals missed by 0.4 eV per atom on average, and a compound carries its elements' errors in proportion.", "The states at the Fermi level are averaged over about 0.1 eV.", "A label such as Ti1 counts that element's sites, in the structure's order.", "The formation energy is relative to ω-Ti (lower in r²SCAN than its usual form), fcc Pt and hcp Zn.", "Our list of phases has no other structure of this formula, so none was compared.", "r²SCAN can give a metal moments that are too large, or that the real one lacks, and can choose the wrong order."], "caution": "Some of these results are doubtful; see the notes after them.", "values": {"formation_energy_eV_per_atom": -0.939, "energy_above_hull_meV_per_atom": 27, "cohesive_energy_eV_per_atom": 5.8, "band_gap_eV": 0.0, "states_at_fermi_level_per_eV_per_atom": 0.45, "unenhanced_sommerfeld_coefficient_mJ_per_K2_per_mol_of_atoms": 1.07, "density_g_per_cm3": 13.53, "volume_Å3_per_atom": 15.12, "magnetic_order": "antiferromagnetic", "kind_of_order_is_decided_in_this_method": false, "net_moment_μB_per_formula_unit": 0.0, "formation_energy_with_spin_orbit_eV_per_atom": -0.925, "band_gap_with_spin_orbit_eV": 0.0, "states_at_fermi_level_with_spin_orbit_per_eV_per_atom": 0.46, "dimensions_of_bonding": 3, "is_polar": false, "nearest_neighbours_Å": {"Pt–Zn": 2.69, "Ti–Pt": 2.74}, "neighbours": {"Ti1": "8 Pt (4 at 2.77 and 4 at 2.78 Å) and 4 Ti at 2.83 Å [cuboctahedron]", "Ti2": "8 Pt (4 at 2.74 and 4 at 2.78 Å) and 4 Ti at 2.83 Å [cuboctahedron]", "Pt1": "8 Ti at 2.78 Å and 4 Pt at 2.83 Å [cuboctahedron]", "Pt2": "8 Ti (4 at 2.77 and 4 at 2.78 Å) and 4 Pt at 2.83 Å [cuboctahedron]", "Pt3": "4 Zn at 2.69 Å, 4 Ti at 2.74 Å and 4 Pt at 2.83 Å [cuboctahedron]", "Zn": "8 Pt at 2.69 Å and 4 Zn at 2.83 Å [cuboctahedron]"}, "shortest_distances_of_other_pairs_Å": {"Ti–Zn": 3.67}, "lowest_mixture_of_other_formulas": [{"formula": "TiPt", "space_group": "P2_1/m", "share_of_atoms": 0.6, "formation_energy_eV_per_atom": -1.005, "structure_is_by_analogy": true}, {"formula": "TiPt2Zn", "space_group": "I4/mmm", "share_of_atoms": 0.4, "formation_energy_eV_per_atom": -0.906, "structure_is_from": "our own calculations"}], "energy_above_that_mixture_meV_per_atom": 27}, "structure": {"cell": {"a": 2.825, "c": 18.946}, "sites": [["Ti", "2g", 0, 0, 0.1022], ["Ti", "2g", 0, 0, 0.3061], ["Pt", "1c", 0.5, 0.5, 0], ["Pt", "2h", 0.5, 0.5, 0.2038], ["Pt", "2h", 0.5, 0.5, 0.4049], ["Zn", "1b", 0, 0, 0.5]], "relaxed_in": "r²SCAN", "before_relaxation": {"source": "a calculated one from the Alexandria database", "space_group": "P4/mmm", "cell": {"a": 2.843, "c": 19.017}, "sites": [["Ti", "2g", 0, 0, 0.1017], ["Ti", "2g", 0, 0, 0.305], ["Pt", "1c", 0.5, 0.5, 0], ["Pt", "2h", 0.5, 0.5, 0.203], ["Pt", "2h", 0.5, 0.5, 0.4035], ["Zn", "1b", 0, 0, 0.5]]}}, "notes_on_the_results": {"notes": ["The magnetic order is undecided, since the lowest states are too close to rank with confidence."]}, "run_times": {"relaxation_and_ground_state": ["The learned potential PET-MAD, first guess at the structure, which DFT may not use (10 atoms): 14 s on 4 vCPUs (AMD EPYC).", "Our DFT code, r²SCAN single point, 11 runs (10 atoms): from 11 s (288 k-points, light settings) to 32 s (288 k-points, spin-polarised, light settings) on 4 vCPUs (AMD EPYC), summing to 4.1 min.", "Our DFT code, r²SCAN single point, 17 runs (spin-polarised): from 14 s (10 atoms, 676 k-points) to 41 s (20 atoms, 338 k-points) on 16 vCPUs (AMD EPYC), summing to 6.3 min.", "Our DFT code, r²SCAN relaxation, 5 runs (spin-polarised, 4 steps): from 14 s (10 atoms, 242 k-points) to 53 s (20 atoms, 338 k-points) on 16 vCPUs (AMD EPYC), summing to 2.2 min.", "Our DFT code, r²SCAN single point, 7 runs (20 atoms, spin-polarised, light settings): from 35 s (144 k-points) to 82 s (169 k-points) on 16 vCPUs (AMD EPYC), summing to 7.5 min.", "Our DFT code, r²SCAN single point with band energies (20 atoms, 338 k-points, bands at 115 k-points, spin-polarised): 68 s on 16 vCPUs (AMD EPYC).", "Our DFT code, r²SCAN single point with density of states (20 atoms, 100 k-points, 800-point k-mesh for the density of states, spin-polarised): 41 s on 16 vCPUs (AMD EPYC).", "Our DFT code, r²SCAN+SOC single point with density of states (20 atoms, 100 k-points, 800-point k-mesh for the density of states): 2.5 min on 16 vCPUs (AMD EPYC).", "Together these used 5.7 vCPU-hours."]}}